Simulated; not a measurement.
{"formula": "Ti2S3", "space_group": "C2/m", "property": "orbital make-up of the electronic states", "method": {"name": "r²SCAN, with Löwdin's projections of the states", "program": "our DFT code", "known_error": "In our tests on 61 crystals, our DFT code and VASP agreed within 0.05 eV on a centre and 1 point on a share nine times in ten, but another choice of orbitals often changes a share by 10 to 60% of itself, and typically moves a centre by 0.1 eV, or by 0.3 for an early metal's d and 0.7 for a metal's p."}, "notes": ["Our DFT code projects the states on free atoms' orbitals, made orthogonal by Löwdin's method, and our own script averages over energy, so counts and shares are approximate.", "A shell's centre is the mean energy of the middle 80% of its filled states, over all its element's atoms, and its marks are the means around their 10% and 90% points. Its count includes its share of the bonds, so a formally empty shell has one too.", "Energies are from the Fermi level, and states are counted down to −17 eV. A shell may have gaps between its marks, so its centre is a mean and needn't be a level. Weight in a distant band can pull a mark far out, and the centre too.", "Densities of states are of both spins, and are converged to about 5%, except beside narrow peaks and in dips. Those at the Fermi level are averaged over about 0.1 eV, so beside a steep edge they take in its tail.", "The rest of the states lies in shells that aren't named, such as most elements' outer s, or in no orbital, as between the atoms. Most metals' empty p shells aren't projected on, so their neighbours' counts and shares take in part of that weight.", "The remaining notes are on the crystal's structure and ground state.", "The crystal lies 22 meV per atom above another structure of this formula, one built by analogy with a form of Hf₂Se₃, in space group Cc."], "caution": "The crystal's structure or ground state is in some doubt; see the notes after the results.", "values": {"filled_shells": {"Ti 3d": {"electrons_per_atom": 2.8, "centre_eV": -3.26, "lower_mark_eV": null, "upper_mark_eV": -0.2}, "S 3p": {"electrons_per_atom": 4.6, "centre_eV": -4.32, "lower_mark_eV": -6.1, "upper_mark_eV": -2.6}}, "states_at_the_fermi_level_per_eV_per_atom": 0.51, "mean_states_per_eV_per_atom_in_ranges_from_the_fermi_level": {"−1.5 to 0 eV": 0.27, "−0.3 to 0 eV": 0.57, "0 to 0.3 eV": 0.54, "0 to 1.5 eV": 1.19}, "shares_at_the_fermi_level_percent": {"Ti 3d": 84, "S 3p": 12, "the rest": 4}, "states_at_the_fermi_level_per_eV_per_atom_of_its_element": {"Ti 3d": 1.07, "S 3p": 0.098}}, "structure": {"cell": {"a": 5.955, "b": 10.313, "c": 6.026, "beta": 109.14}, "sites": [["Ti", "2a", 0, 0, 0], ["Ti", "2d", 0, 0.5, 0.5], ["Ti", "4g", 0, 0.3257, 0], ["S", "4i", 0.2526, 0, 0.7553], ["S", "8j", 0.2498, 0.333, 0.7437]], "relaxed_in": "r²SCAN", "starting_structure": "a calculated one from the Materials Project"}, "ground_state": {"method": "r²SCAN", "program": "our DFT code", "energy_above_hull_meV_per_atom": 22, "magnetic_order": "antiferromagnetic", "kind_of_order_is_decided_in_this_method": false}, "notes_on_the_results": {"notes": ["Part of Ti 3d lies far down, among the s bands, which pull its lower mark down to −8.2 eV, so that isn't given as a value.", "Within 1.5 eV of the Fermi level the density of states, per eV and atom and averaged over about 0.1 eV, is highest (2.04) at +1.25 eV. Within 1.5 eV of the Fermi level it is lowest (0.021) at −1.40 eV.", "The remaining notes are on the crystal's structure and ground state.", "The magnetic order is undecided, since the lowest states are too close to rank with confidence. Only some starts reach its moments, and DFT often gives such a metal moments that the real one lacks, so this one's may not be real."]}, "run_times": {"this_property": ["Our DFT code, r²SCAN single point with density of states (20 atoms, 147 k-points, 1,014-point k-mesh for the density of states, spin-polarised): 2.3 min on 16 vCPUs (AMD EPYC)."]}}